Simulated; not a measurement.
{"formula": "Cs2CuCl4", "space_group": "Pnma", "property": "the elastic constants, and the bulk, shear and Young's moduli", "method": {"name": "small strains, starting from the crystal as relaxed in rev-vdW-DF2", "program": "VASP 6.6.1", "run_in": "rev-vdW-DF2", "as_run": ["VASP strained the relaxed crystal, in rev-vdW-DF2."], "in_general": "The cell is strained slightly along each independent direction, its atoms are relaxed, and the elastic constants are read from the stresses, in the ground state's own method and magnetic order. The moduli are Hill's means for a dense polycrystal at 0 K. They say how a perfect crystal gives at first, and nothing of when it yields or breaks. Our DFT code, VASP or ABINIT gives the forces and stresses, and our own scripts fit the constants to them. Outside our DFT code they also relax the atoms, and they correct VASP's stress for its cutoff."}, "notes": ["VASP strained the relaxed crystal, in rev-vdW-DF2."], "caution": "Some of these results are doubtful; see the notes after them.", "structure": {"cell": {"a": 9.727, "b": 7.529, "c": 12.236}, "sites": [["Cs", "4c", 0.0107, 0.25, 0.1698], ["Cs", "4c", 0.1322, 0.25, 0.6054], ["Cu", "4c", 0.2299, 0.25, 0.9185], ["Cl", "4c", 0.002, 0.25, 0.8774], ["Cl", "4c", 0.3499, 0.25, 0.0769], ["Cl", "8d", 0.2088, 0.0188, 0.3582]], "relaxed_in": "rev-vdW-DF2", "starting_structure": "a measured one from the Crystallography Open Database"}, "values": {"bulk_modulus_in_GPa": 15, "shear_modulus_in_GPa": 5, "Young's_modulus_in_GPa": 13}, "notes_on_the_results": {"notes": ["Elastic constants in GPa (atoms relaxed under strains of about 1%, x along a and y in the plane of a and b): C₁₁ = 26.5, C₁₂ = 6.7, C₁₃ = 12.0, C₂₂ = 26.4, C₂₃ = 9.0, C₃₃ = 26.5, C₄₄ = 1.7, C₅₅ = 6.3, C₆₆ = 3.9.", "A polycrystal, by Hill's mean: bulk modulus 15.0 GPa, shear modulus 5.0 GPa, Young's modulus 13.4 GPa, Poisson's ratio 0.35. The crystal is so anisotropic that the mean is only a rough guide, since Reuss's and Voigt's bounds put the shear modulus between 4.1 and 5.8 GPa."]}, "run_times": {"this_calculation": ["The learned potential PET-OMat, finite-difference Hessian to precondition DFT's relaxation, 7 runs (28 atoms): 18 to 20 s each on 4 vCPUs (AMD EPYC), summing to 2.2 min.", "VASP, rev-vdW-DF2 relaxation in a fixed cell for the elastic constants, 7 runs (28 atoms, 240 k-points, spin-polarised): from 64 min (2 steps) to 4.5 h (4 steps) on 32 vCPUs, summing to 15 h.", "VASP, rev-vdW-DF2 single point for the elastic constants (28 atoms, 240 k-points, spin-polarised): 30 min on 32 vCPUs (AMD EPYC).", "Together these used 496 vCPU-hours."]}}